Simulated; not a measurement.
{"formula": "C10H16CoO10", "space_group": "P-1", "property": "magnetic ordering temperature, exchange couplings and magnons", "method": {"name": "r²SCAN+U+rVV10 (U = 2.3 eV on Co) fit to collinear orders' energies, with a classical Monte Carlo", "program": "The DFT code and UppASD 6.0.2", "known_error": "On oxides and fluorides with a U it was mostly too low, and came within a quarter of the measured ordering temperature for 7 of 9 in our first test but only 1 of 11 in a second, where it gave 0.1 to 2 times the measured one, and it was far too high for a ferromagnetic iodide."}, "notes": ["These values belong to the calculated collinear order, which may well not be the real one, and another order would have others.", "The couplings are from the energies of collinear orders, with the relaxed crystal held. 14 runs were made, in cells of up to 74 atoms. The k-meshes have 16 to 24 points.", "The model leaves out anisotropy, which can hold a collinear order against a small gain.", "The Curie–Weiss temperature is much rougher than an ordering temperature, and can have the wrong sign where couplings compete.", "A coupling's neighbours are the number of such pairs that an atom of its first site has, on average.", "With the same couplings, quantum spins S would have mean-field and Curie–Weiss temperatures (S + 1)/S times as large as these classical ones.", "With a U the couplings and magnons may still be too strong. Classical spins order too low, which can hide that in the temperature.", "The remaining notes are on the crystal's structure and ground state.", "In our tests on oxides, the gap in r²SCAN with a U missed measured ones by 0.5 eV on average, and was about as often too wide as too narrow.", "r²SCAN+U+rVV10 can choose the wrong magnetic order, or give one to a crystal that really has none."], "caution": "Some of these results are doubtful; see the notes after them.", "values": {"curie_temperature_K": null, "mean_field_temperature_K": null, "curie_weiss_temperature_K": -1.9, "model_keeps_the_order": false, "magnon_bandwidth_meV": null, "mean_spins_with_what_they_induce_μB": {"Co": 3.0}, "chief_couplings": [{"pair": "Co–Co", "distance_Å": 4.82, "neighbours": 2, "J_meV": -0.04}, {"pair": "Co–Co", "distance_Å": 5.57, "neighbours": 2, "J_meV": -0.03}, {"pair": "Co–Co", "distance_Å": 7.01, "neighbours": 2, "J_meV": -0.17}]}, "structure": {"cell": {"a": 4.816, "b": 5.573, "c": 11.721, "alpha": 93.82, "beta": 93.57, "gamma": 95.48}, "sites": [["Co", "1a", 0, 0, 0], ["H", "2i", 0.0329, 0.7011, 0.6459], ["H", "2i", 0.1594, 0.6915, 0.842], ["H", "2i", 0.2137, 0.366, 0.9232], ["H", "2i", 0.2794, 0.7268, 0.3897], ["H", "2i", 0.3344, 0.3673, 0.5108], ["H", "2i", 0.3951, 0.916, 0.849], ["H", "2i", 0.4528, 0.2943, 0.0132], ["H", "2i", 0.4963, 0.5691, 0.2988], ["C", "2i", 0.018, 0.8324, 0.5819], ["C", "2i", 0.1903, 0.2054, 0.5066], ["C", "2i", 0.1875, 0.7521, 0.2109], ["C", "2i", 0.2096, 0.0376, 0.5893], ["C", "2i", 0.3945, 0.7362, 0.3122], ["O", "2i", 0.0301, 0.3926, 0.7954], ["O", "2i", 0.2628, 0.8206, 0.8926], ["O", "2i", 0.2489, 0.9081, 0.1408], ["O", "2i", 0.2556, 0.3192, 1.0019], ["O", "2i", 0.4059, 0.0589, 0.6792]], "relaxed_in": "r²SCAN+U+rVV10 (U = 2.3 eV on Co)", "starting_structure": "a measured one from the Crystallography Open Database"}, "ground_state": {"method": "r²SCAN+U+rVV10", "program": "dft", "energy_above_hull_meV_per_atom": 147, "magnetic_order": "ferromagnetic", "kind_of_order_is_decided_in_this_method": false}, "notes_on_the_results": {"notes": ["They are fitted to E = −Σ J e·e over pairs of unit vectors, so a positive J favours parallel spins. There are 4 couplings, out to 11.7 Å, which take in those of longer bonds. Of the couplings, 1 is too small to tell from none, and taken as none. The fit has no separate term for one bond within that reach. The fit misses the energies by 0.00 meV per spin, where those energies span 0.43 meV per spin. One of the orders lies 0.43 meV per spin below the calculated order.", "All of one atom's couplings add up to: Co −0.49 meV.", "Cooled in UppASD, the model ends in a spiral or canted state, 0.43 meV per spin below this order. In that state the Co–Co pairs at 4.82 Å that are parallel in this order have a mean cosine of −1.00, and the Co–Co pairs at 7.01 Å that are parallel in this order have a mean cosine of −1.00.", "In a classical Monte Carlo (UppASD) the cooled state orders at 0.28 K, against 1.4 K in mean field. Since that state isn't the collinear order that was calculated, neither of its temperatures is given as a value. In two directions or three the order has next to no stiffness against a slow twist, since its couplings are weak there, or cancel. The Monte Carlo's figure then rests on what little holds the order together, and on the shape of the sample that was simulated, so it isn't given as a value. Whether and where the real crystal orders would also depend on quantum fluctuations and on the anisotropy, which is left out.", "The remaining notes are on the crystal's structure and ground state.", "Its volume ends 6% smaller than in the measured structure from which it began. The calculation leaves out thermal and zero-point expansion.", "The lowest calculated mixture of competing phases rests on the fitted energy of Co, with which that metal's compounds are usually off by 0.1 eV for each of its atoms, and seldom by over 0.3. Alloys and other metal-rich compounds of Co are left out in r²SCAN+U+rVV10, and one of them might lower the mixture.", "The magnetic order is undecided, since the lowest states are too close to rank with confidence."]}, "run_times": {"this_property": ["r²SCAN+U+rVV10 single point, 14 runs (74 atoms, spin-polarised): from 14 s (18 k-points) to 34 s (24 k-points) on 16 vCPUs (AMD EPYC), summing to 4.8 min.", "UppASD, classical Heisenberg Monte Carlo temperature scan with the model's ground state (1 spin and 3 couplings per cell, supercells of some thousands of spins): 52 s on 16 vCPUs (Intel Xeon).", "Together these used 91 vCPU-minutes."]}}